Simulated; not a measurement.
{"formula": "Ba2CuGa3", "space_group": "Pmm2", "property": "relaxed structure and formation energy", "method": {"name": "r²SCAN", "program": "dft", "known_error": "On alloys and other crystals with few anions or none in our tests, it missed measured formation enthalpies by 0.05 eV per atom and volumes by 1.5% on average. Its competing phases and elements may have used any of our builds. Put on one zero, their energies agreed within 0.13 meV per atom in nine of ten, but about one magnetic run in fifty ended in another state."}, "notes": ["A learned potential took the relaxation's first steps, and DFT finished it. No distortion of lower symmetry was looked for, except any that an order of spins or orbitals brings, so the crystal may be unstable against one.", "The hull is built from a list of measured and predicted phases of these elements, in the same method. Most of those were relaxed by a learned potential and then loosely by DFT, which in a few left the potential's cell as it was.", "In our tests the cohesive energies of 22 transition metals missed by 0.4 eV per atom on average, and a compound carries its elements' errors in proportion.", "The states at the Fermi level are averaged over about 0.1 eV.", "A label such as Ba1 counts that element's sites, in the structure's order.", "The formation energy is relative to bcc Ba, fcc Cu and α-Ga.", "Our list of phases has no other structure of this formula, so none was compared.", "r²SCAN can give a metal moments that are too large, or that the real one lacks, and can choose the wrong order."], "caution": "Some of these results are doubtful; see the notes after them.", "values": {"formation_energy_eV_per_atom": -0.397, "energy_above_hull_meV_per_atom": 62, "cohesive_energy_eV_per_atom": 3.14, "band_gap_eV": 0.0, "states_at_fermi_level_per_eV_per_atom": 0.5, "unenhanced_sommerfeld_coefficient_mJ_per_K2_per_mol_of_atoms": 1.19, "density_g_per_cm3": 5.45, "volume_Å3_per_atom": 27.81, "magnetic_order": "ferromagnetic", "kind_of_order_is_decided_in_this_method": false, "net_moment_μB_per_formula_unit": 0.69, "dimensions_of_bonding": 3, "is_polar": true, "nearest_neighbours_Å": {"Cu–Ga": 2.51, "Ga–Ga": 2.54, "Ba–Ga": 3.54}, "neighbours": {"Ba1": "10 Ga (8 at 3.56 and 2 at 3.60 Å), 2 Cu at 3.57 Å and 6 Ba (2 at 4.36, 2 at 4.37 and 2 at 4.44 Å)", "Ba2": "8 Ga (2 at 3.54, 4 at 3.55 and 2 at 3.58 Å), 4 Cu at 3.54 Å and 6 Ba (2 at 4.36, 2 at 4.37 and 2 at 4.44 Å)", "Cu": "3 Ga (1 at 2.51 and 2 at 2.52 Å) and 6 Ba (4 at 3.54 and 2 at 3.57 Å)", "Ga1": "1 Cu at 2.51 Å, 2 Ga at 2.54 Å and 6 Ba (4 at 3.55 and 2 at 3.60 Å)", "Ga2": "2 Cu at 2.52 Å, 1 Ga at 2.58 Å and 6 Ba (2 at 3.54 and 4 at 3.56 Å)", "Ga3": "3 Ga (2 at 2.54 and 1 at 2.58 Å) and 6 Ba (4 at 3.56 and 2 at 3.58 Å)"}, "lowest_mixture_of_other_formulas": [{"formula": "BaGa2", "space_group": "P6/mmm", "share_of_atoms": 0.5, "formation_energy_eV_per_atom": -0.577, "structure_is_from": "the Materials Project"}, {"formula": "BaCuGa", "space_group": "P2_13", "share_of_atoms": 0.5, "formation_energy_eV_per_atom": -0.341, "structure_is_from": "Alexandria"}], "energy_above_that_mixture_meV_per_atom": 62}, "structure": {"cell": {"a": 4.362, "b": 5.004, "c": 7.646}, "sites": [["Ba", "1a", 0, 0, 0], ["Ba", "1c", 0.5, 0, 0.4949], ["Cu", "1b", 0, 0.5, 0.3327], ["Ga", "1b", 0, 0.5, 0.6609], ["Ga", "1d", 0.5, 0.5, 0.1674], ["Ga", "1d", 0.5, 0.5, 0.8306]], "relaxed_in": "r²SCAN", "before_relaxation": {"source": "a calculated one from the Alexandria database", "space_group": "Pmm2", "cell": {"a": 4.414, "b": 5.019, "c": 7.736}, "sites": [["Ba", "1a", 0, 0, 0], ["Ba", "1c", 0.5, 0, 0.4956], ["Cu", "1b", 0, 0.5, 0.3314], ["Ga", "1b", 0, 0.5, 0.6601], ["Ga", "1d", 0.5, 0.5, 0.1657], ["Ga", "1d", 0.5, 0.5, 0.8294]]}}, "notes_on_the_results": {"notes": ["A rougher run with slight opposed spins ended close enough in energy to parallel spins that those may not be the lowest, so the kind of order isn't decided."]}, "run_times": {"relaxation_and_ground_state": ["The learned potential PET-MAD, first guess at the structure, which DFT may not use (6 atoms): 20 s on 4 vCPUs (Intel Xeon).", "r²SCAN single point, 11 runs: from 9 s (6 atoms, 180 k-points, light settings) to 1.8 min (12 atoms, 96 k-points, spin-polarised, light settings) on 4 vCPUs (AMD EPYC), summing to 6.2 min.", "r²SCAN single point (12 atoms, 96 k-points, spin-polarised, light settings): 19 s on 16 vCPUs (AMD EPYC).", "r²SCAN relaxation, 3 runs (6 atoms): from 13 s (540 k-points, 4 steps) to 37 s (540 k-points, spin-polarised, 4 steps) on 16 vCPUs (AMD EPYC), summing to 68 s.", "r²SCAN relaxation (6 atoms, 224 k-points, 6 steps): 33 s on 4 vCPUs (AMD EPYC).", "r²SCAN single point with band energies (6 atoms, 540 k-points, bands at 240 k-points, spin-polarised): 28 s on 16 vCPUs (AMD EPYC).", "Together these used 59 vCPU-minutes."]}}